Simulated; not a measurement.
{"material": "amorphous SiO₂/largely crystalline HfO₂ with an oxide layer of 50% Ce and 50% Ga", "family": "dipole layers between amorphous silica and largely crystalline hafnia", "design": {"dopant": "Ce", "codopant": "Ga", "share": 50}, "added_cations_1e14_per_cm2": {"Ce": 3.63, "Ga": 3.63}, "method": "Learned potentials made this structure. NEP89 quenched the two films, and PET-MAD relaxed them, and then, with every mass set to 25 u, melted the middle of the stack at 5000 K, held it at 3200 K for 4.5 ps, cooled it to 1400 K in 9 ps and then to 100 K, and relaxed it. r²SCAN at 500 eV (PAW, Γ point, dipole correction) then relaxed it for up to 12 steps, towards 0.12 eV/Å. Atoms tagged 0 stayed where the potentials put them, and those tagged 2 moved as one body. The undoped stacks' and crystalline oxides' values were calculated beforehand in the DFT code, with the same PAW files. A threshold shift is the vacuum step of a blank, which is the same stack with a layer of HfO₂, less this stack's.", "check_against_measurements": "This method missed its check: for six elements, differences between mean shifts were 0.32 V off, where 0.25 was allowed and predicting no change gives 0.44. That supports a large change's direction, and not its size. The other quantities are unchecked. No measured shift was compared for Ce. No measured shift was compared for Ga.", "limits": "There is no silicon channel, gate metal or fixed charge, and the layer was put at the interface by hand. The potentials have no explicit long-range electrostatics. PET-MAD's energies favour large dipoles more than r²SCAN's do, so it probably exaggerates differences between layers. The slab's free faces can set its gap. The melt's height is fixed by an assumed volume for each oxide, which the added thickness mostly repeats.", "note": "This is one small glass. Its step scatters from glass to glass by 0.6 to 1.2 V, depending on the layer, so only the mean of many is a prediction. A state's shares are as the DFT code divides it among the atoms, and another division would give other shares.", "zero_of_the_shifts": "The blank only adds HfO₂ to HfO₂, which should shift nothing, yet its vacuum step lies 0.26 ± 0.05 V from that of the stack with no layer, for an unknown cause. So the zero of these shifts is unsure by about that much, and those from the blank were mostly more negative than the measured ones. This layer's mean shift is negative from the blank and positive from the stack with no layer, so the calculation doesn't show which way it moves a threshold.", "threshold_shift_of_all_cells_V": {"mean": -0.253, "standard_error": 0.059, "cells": 126, "mean_from_the_stack_with_no_layer": 0.024}, "r2SCAN": {"vacuum_step_hafnia_less_silica_eV": -1.454, "slab_gap_eV": 1.618, "highest_filled_state_shares": {"O": 0.93, "Si": 0.01, "Hf": 0.02, "Ga": 0.01, "Ce": 0.03}, "lowest_empty_state_shares": {"O": 0.04, "Si": 0.0, "Hf": 0.0, "Ga": 0.0, "Ce": 0.96}, "threshold_shift_V": -0.337, "largest_force_left_eV_per_angstrom": 1.623, "dopants": {"Ce": {"effective_coordination_number": 5.11, "oxygen_bond_angstrom": 2.246, "share_of_its_oxygens_on_Si": 0.5, "share_of_its_oxygens_on_Hf": 0.4}, "Ga": {"effective_coordination_number": 3.87, "oxygen_bond_angstrom": 1.843, "share_of_its_oxygens_on_Si": 0.73, "share_of_its_oxygens_on_Hf": 0.2}}, "Si_O_Si_bridges": 39, "oxygens_on_one_Si": 19, "O_O_bonds": 0}, "structure_from_the_learned_potentials": {"cell_angstrom": [10.5, 10.5, 29.0], "elements": "O O Si O Si O Si O O O O Si O Si O O Si O O O O O O Si O O O O Si O O O Si Si Si O O Si O O Si O Si O O Si Si O O Si O Si Si O Si Si O O O O O O O O O O O Si O O Si Si Hf O O Hf O Hf Hf O O O O O O Hf O Hf O O O O O Hf Hf O Hf Hf O O Hf Hf O O Hf Hf Hf O O Hf O Hf O O O O O O Hf Hf O O O Hf O Hf O O O O O O O O O O O O Hf O O O Hf Hf Ga O Ce O O O Ga O Ga O O O O O Ce O O O O Ga Ce Ce", "tags": "1110001100010010101011111100111101111010010011000101000010111001101101012222221122122222112122221221112112112121112222121212112111211111211211211111111111111111111111", "positions_angstrom": [[9.023, 4.739, 9.813], [4.11, 5.15, 12.259], [1.038, 2.193, 11.96], [10.055, 2.446, 9.224], [4.059, 4.326, 6.274], [10.076, 6.903, 8.066], [6.978, 9.415, 13.072], [0.038, 8.717, 17.369], [9.13, 8.247, 6.187], [6.52, 6.773, 8.029], [8.006, 0.011, 6.119], [2.285, 6.949, 11.138], [5.602, 4.932, 6.208], [1.937, 6.441, 5.966], [1.291, 7.575, 10.028], [5.473, 0.71, 6.857], [4.065, 9.48, 12.022], [7.048, 4.171, 8.261], [8.149, 0.02, 12.869], [9.766, 10.467, 7.972], [9.012, 0.525, 10.48], [5.506, 7.942, 10.062], [3.59, 7.816, 11.758], [6.642, 5.231, 14.985], [7.366, 3.203, 11.133], [4.38, 0.212, 16.036], [3.003, 5.303, 5.428], [2.064, 6.485, 7.591], [9.474, 0.033, 11.943], [1.85, 8.412, 15.26], [1.214, 4.47, 9.29], [5.649, 9.674, 12.208], [3.913, 1.186, 6.701], [8.785, 7.725, 11.528], [7.431, 4.344, 9.901], [7.045, 2.219, 13.771], [3.296, 9.922, 13.344], [9.46, 9.825, 6.482], [6.4, 5.399, 10.497], [7.665, 1.368, 8.314], [1.809, 9.397, 6.224], [8.159, 7.819, 10.002], [6.841, 5.403, 7.206], [6.835, 9.361, 8.233], [9.876, 8.963, 11.761], [10.344, 3.833, 9.957], [6.793, 7.977, 9.088], [0.389, 10.054, 5.698], [3.007, 0.001, 5.991], [3.739, 3.592, 11.897], [3.948, 2.685, 5.982], [2.832, 4.575, 9.205], [1.074, 7.456, 8.427], [0.328, 6.162, 5.661], [9.141, 1.09, 8.988], [9.542, 6.713, 6.539], [3.223, 5.986, 10.043], [3.537, 4.511, 7.755], [9.649, 6.139, 18.11], [5.056, 2.771, 12.304], [9.424, 6.347, 12.03], [3.166, 1.264, 8.146], [1.465, 8.93, 7.786], [0.16, 3.531, 11.539], [7.047, 6.791, 15.064], [2.218, 7.992, 5.462], [0.056, 1.066, 12.67], [6.608, 3.265, 12.612], [8.254, 5.712, 6.426], [5.096, 5.042, 15.591], [6.946, 0.243, 7.363], [0.882, 7.725, 16.375], [9.807, 8.876, 23.134], [2.804, 2.379, 21.566], [8.052, 4.783, 23.561], [8.056, 0.969, 22.046], [9.802, 2.381, 21.563], [4.554, 0.969, 22.049], [4.722, 5.027, 18.069], [6.489, 6.244, 17.93], [2.804, 7.627, 21.549], [1.055, 10.021, 23.566], [8.043, 6.632, 20.006], [8.058, 10.025, 23.567], [9.806, 5.1, 21.747], [6.306, 8.878, 23.138], [6.304, 10.354, 21.757], [1.057, 6.214, 22.029], [1.901, 6.841, 17.425], [8.184, 8.966, 19.192], [4.552, 10.024, 23.572], [1.037, 8.986, 19.68], [9.81, 7.627, 21.547], [2.806, 3.632, 23.147], [6.305, 3.636, 23.142], [8.053, 2.339, 23.518], [2.808, 2.697, 19.498], [9.804, 3.633, 23.145], [9.807, 10.354, 21.751], [2.426, 2.87, 12.584], [4.457, 10.439, 18.252], [8.108, 4.685, 17.79], [4.557, 2.337, 23.523], [9.847, 0.755, 18.238], [6.416, 7.718, 19.323], [1.056, 0.968, 22.045], [9.734, 2.503, 19.404], [1.137, 6.435, 19.877], [1.055, 7.578, 23.505], [9.807, 7.723, 19.384], [1.056, 4.777, 23.563], [0.993, 5.121, 18.256], [7.544, 8.002, 12.562], [6.268, 9.004, 17.504], [6.305, 5.1, 21.741], [8.058, 7.585, 23.5], [6.301, 2.38, 21.562], [2.807, 5.097, 21.749], [2.744, 7.88, 19.388], [8.056, 6.218, 22.027], [2.833, 4.245, 17.928], [4.557, 4.781, 23.563], [10.425, 6.744, 15.492], [2.805, 8.876, 23.137], [1.106, 1.245, 19.897], [7.947, 0.136, 18.071], [1.051, 2.334, 23.52], [4.404, 6.437, 19.579], [8.123, 0.44, 16.064], [6.128, 1.086, 17.903], [6.307, 7.63, 21.548], [2.88, 1.283, 18.082], [10.194, 3.722, 17.567], [4.607, 1.214, 19.93], [7.954, 1.18, 19.934], [1.452, 1.423, 10.624], [4.559, 7.584, 23.5], [1.952, 5.064, 14.876], [6.376, 2.567, 19.434], [2.805, 10.352, 21.753], [0.998, 3.726, 19.73], [6.163, 3.74, 17.762], [4.556, 6.216, 22.028], [1.215, 10.492, 18.162], [2.947, 1.009, 9.83], [7.822, 4.433, 15.779], [3.374, 6.196, 14.357], [6.692, 4.713, 13.393], [6.522, 9.547, 14.614], [8.107, 3.836, 19.693], [6.186, 8.166, 15.836], [4.632, 8.933, 19.61], [4.991, 6.411, 10.884], [0.931, 0.857, 16.235], [2.849, 9.221, 17.827], [8.243, 2.442, 17.695], [3.725, 10.19, 10.645], [10.216, 3.463, 14.353], [10.36, 5.428, 13.784], [4.423, 7.91, 15.334], [1.653, 6.298, 12.431], [4.624, 3.744, 19.678], [3.496, 3.45, 10.238], [3.351, 9.468, 15.127], [9.843, 2.036, 15.921], [6.245, 1.28, 15.499]]}, "structure_after_r2SCAN": {"cell_angstrom": [10.5, 10.5, 29.0], "elements": "O O Si O Si O Si O O O O Si O Si O O Si O O O O O O Si O O O O Si O O O Si Si Si O O Si O O Si O Si O O Si Si O O Si O Si Si O Si Si O O O O O O O O O O O Si O O Si Si Hf O O Hf O Hf Hf O O O O O O Hf O Hf O O O O O Hf Hf O Hf Hf O O Hf Hf O O Hf Hf Hf O O Hf O Hf O O O O O O Hf Hf O O O Hf O Hf O O O O O O O O O O O O Hf O O O Hf Hf Ga O Ce O O O Ga O Ga O O O O O Ce O O O O Ga Ce Ce", "tags": "1110001100010010101011111100111101111010010011000101000010111001101101012222221122122222112122221221112112112121112222121212112111211111211211211111111111111111111111", "positions_angstrom": [[9.079, 4.769, 9.735], [4.21, 5.175, 12.19], [0.99, 2.32, 12.266], [10.055, 2.446, 9.224], [4.059, 4.326, 6.274], [10.076, 6.903, 8.066], [6.847, 9.448, 12.728], [0.226, 8.355, 17.097], [9.13, 8.247, 6.187], [6.52, 6.773, 8.029], [8.006, 0.011, 6.119], [2.302, 6.929, 11.089], [5.602, 4.932, 6.208], [1.937, 6.441, 5.966], [1.263, 7.553, 10.027], [5.473, 0.71, 6.857], [3.902, 9.501, 11.892], [7.048, 4.171, 8.261], [8.029, 0.032, 12.546], [9.766, 10.467, 7.972], [9.165, 0.379, 10.389], [5.5, 7.93, 10.049], [3.528, 7.815, 11.772], [6.85, 5.228, 14.606], [7.445, 3.125, 10.946], [4.82, -0.008, 15.833], [3.003, 5.303, 5.428], [2.064, 6.485, 7.591], [9.476, -0.115, 11.862], [1.936, 8.032, 14.874], [1.245, 4.459, 9.303], [5.494, 9.83, 11.954], [3.913, 1.186, 6.701], [8.698, 7.622, 11.467], [7.499, 4.358, 9.839], [7.19, 2.245, 13.599], [3.208, 10.002, 13.226], [9.46, 9.825, 6.482], [6.507, 5.421, 10.462], [7.665, 1.368, 8.314], [1.809, 9.397, 6.224], [8.202, 7.774, 9.908], [6.841, 5.403, 7.206], [6.835, 9.361, 8.233], [9.805, 8.802, 11.807], [10.37, 3.83, 9.944], [6.793, 7.977, 9.088], [0.389, 10.054, 5.698], [3.007, 0.001, 5.991], [3.831, 3.607, 11.798], [3.948, 2.685, 5.982], [2.858, 4.599, 9.196], [1.074, 7.456, 8.427], [0.328, 6.162, 5.661], [9.141, 1.09, 8.988], [9.542, 6.713, 6.539], [3.256, 6.028, 9.989], [3.537, 4.511, 7.755], [10.087, 5.566, 17.657], [5.138, 2.743, 12.143], [9.306, 6.251, 12.044], [3.166, 1.264, 8.146], [1.465, 8.93, 7.786], [0.08, 3.58, 11.549], [7.15, 6.787, 14.679], [2.218, 7.992, 5.462], [0.059, 0.81, 12.649], [6.683, 3.204, 12.405], [8.254, 5.712, 6.426], [5.397, 4.93, 15.384], [6.946, 0.243, 7.363], [0.985, 7.377, 16.007], [10.296, 8.35, 22.69], [3.292, 1.853, 21.121], [8.541, 4.257, 23.116], [8.544, 0.443, 21.601], [10.29, 1.855, 21.118], [5.043, 0.443, 21.604], [5.255, 4.507, 17.521], [7.033, 5.587, 17.575], [3.292, 7.101, 21.104], [1.544, 9.495, 23.122], [8.522, 6.076, 19.58], [8.547, 9.499, 23.122], [10.294, 4.573, 21.302], [6.794, 8.352, 22.694], [6.792, 9.828, 21.312], [1.545, 5.688, 21.584], [2.09, 6.495, 16.972], [8.586, 8.362, 18.766], [5.04, 9.498, 23.127], [1.5, 8.471, 19.276], [10.299, 7.101, 21.102], [3.294, 3.106, 22.702], [6.793, 3.109, 22.698], [8.541, 1.813, 23.073], [3.333, 2.289, 19.08], [10.292, 3.107, 22.7], [10.295, 9.827, 21.306], [2.552, 3.026, 12.546], [4.956, 9.936, 17.877], [8.622, 4.106, 17.09], [5.045, 1.811, 23.078], [10.365, 0.511, 17.608], [6.828, 7.123, 18.871], [1.544, 0.442, 21.6], [10.332, 2.046, 19.018], [1.607, 5.893, 19.405], [1.544, 7.052, 23.06], [10.24, 7.113, 18.973], [1.544, 4.251, 23.118], [1.456, 4.617, 17.699], [7.328, 7.987, 12.277], [6.53, 8.428, 17.16], [6.794, 4.574, 21.296], [8.546, 7.059, 23.055], [6.789, 1.854, 21.117], [3.295, 4.571, 21.304], [3.215, 7.373, 18.958], [8.544, 5.692, 21.582], [3.317, 3.795, 17.461], [5.045, 4.255, 23.118], [10.342, 6.552, 15.19], [3.293, 8.35, 22.692], [1.486, 0.737, 19.514], [8.601, -0.548, 17.604], [1.539, 1.808, 23.075], [4.86, 5.946, 18.988], [8.703, -0.351, 15.614], [6.808, 0.457, 17.596], [6.796, 7.104, 21.103], [3.301, 0.794, 17.817], [10.641, 3.159, 17.112], [5.133, 0.738, 19.498], [8.572, 0.699, 19.386], [1.457, 1.622, 10.819], [5.047, 7.058, 23.055], [1.938, 4.986, 14.832], [6.811, 2.015, 19.006], [3.294, 9.826, 21.308], [1.504, 3.262, 19.264], [6.57, 3.04, 17.17], [5.044, 5.69, 21.583], [1.673, 9.988, 17.874], [2.651, 0.978, 9.783], [8.216, 4.514, 15.155], [3.389, 6.149, 14.22], [6.736, 4.695, 13.068], [6.558, 9.546, 14.301], [8.579, 3.172, 18.928], [6.199, 8.108, 15.379], [5.04, 8.424, 19.267], [5.063, 6.376, 10.856], [1.729, 0.025, 15.774], [3.3, 8.767, 17.438], [8.631, 2.055, 16.214], [3.363, 10.056, 10.529], [10.907, 2.922, 13.931], [10.432, 5.213, 13.557], [4.429, 7.899, 14.928], [1.645, 6.152, 12.314], [5.15, 3.264, 19.216], [3.595, 3.513, 10.166], [3.219, 9.569, 15.01], [10.435, 1.241, 15.331], [6.811, 1.105, 15.348]]}, "run_times": ["melt and quench of 2 cells with the learned potential PET-MAD, 64 runs (166 atoms): 2,570 to 5,156 s each on 4 vCPUs (AMD EPYC, Intel Xeon).", "r²SCAN relaxation, 128 runs (166 atoms): 388 to 4,850 s each on 16 vCPUs (AMD EPYC, Intel Xeon).", "HSE06 single point, 4 runs (166 atoms): 879 to 1,239 s each on 16 vCPUs (AMD EPYC, Intel Xeon)."]}